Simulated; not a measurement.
{"formula": "Sn3AsP2", "space_group": "I4/mmm", "property": "orbital make-up of the electronic states", "method": {"name": "r²SCAN, with Löwdin's projections of the states", "program": "our DFT code", "known_error": "In our tests on 61 crystals, our DFT code and VASP agreed within 0.05 eV on a centre and 1 point on a share nine times in ten, but another choice of orbitals often changes a share by 10 to 60% of itself, and typically moves a centre by 0.1 eV, or by 0.3 for an early metal's d and 0.7 for a metal's p."}, "notes": ["Our DFT code projects the states on free atoms' orbitals, made orthogonal by Löwdin's method, and our own script averages over energy, so counts and shares are approximate.", "A shell's centre is the mean energy of the middle 80% of its filled states, over all its element's atoms, and its marks are the means around their 10% and 90% points. Its count includes its share of the bonds, so a formally empty shell has one too.", "Energies are from the Fermi level, and states are counted down to −17 eV. A shell may have gaps between its marks, so its centre is a mean and needn't be a level. Weight in a distant band can pull a mark far out, and the centre too.", "Densities of states are of both spins, and are converged to about 5%, except beside narrow peaks and in dips. Those at the Fermi level are averaged over about 0.1 eV, so beside a steep edge they take in its tail.", "The rest of the states lies in shells that aren't named, such as most elements' outer s, or in no orbital, as between the atoms.", "These states are calculated without spin–orbit coupling, which would split Sn 5p."], "values": {"filled_shells": {"Sn 5s": {"electrons_per_atom": 1.5, "centre_eV": -6.9, "lower_mark_eV": -11.6, "upper_mark_eV": -1.6}, "Sn 5p": {"electrons_per_atom": 2.1, "centre_eV": null, "lower_mark_eV": null, "upper_mark_eV": -1.1}, "As 4s": {"electrons_per_atom": 1.6, "centre_eV": -10.99, "lower_mark_eV": -12.9, "upper_mark_eV": -5.0}, "As 4p": {"electrons_per_atom": 3.6, "centre_eV": -3.47, "lower_mark_eV": -7.6, "upper_mark_eV": -1.0}, "P 3p": {"electrons_per_atom": 3.7, "centre_eV": -3.4, "lower_mark_eV": -7.4, "upper_mark_eV": -1.1}}, "states_at_the_fermi_level_per_eV_per_atom": 0.31, "mean_states_per_eV_per_atom_in_ranges_from_the_fermi_level": {"−1.5 to 0 eV": 0.39, "−0.3 to 0 eV": 0.32, "0 to 0.3 eV": 0.34, "0 to 1.5 eV": 0.33}, "shares_at_the_fermi_level_percent": {"Sn 5p": 31, "P 3p": 26, "Sn 5s": 22, "As 4p": 13, "As 4s": 1, "the rest": 6}, "states_at_the_fermi_level_per_eV_per_atom_of_its_element": {"Sn 5s": 0.14, "Sn 5p": 0.2, "As 4s": 0.023, "As 4p": 0.24, "P 3p": 0.25}}, "structure": {"cell": {"a": 3.97, "c": 16.899}, "sites": [["Sn", "2a", 0, 0, 0], ["Sn", "4e", 0, 0, 0.3296], ["As", "2b", 0, 0, 0.5], ["P", "4e", 0, 0, 0.167]], "relaxed_in": "r²SCAN", "starting_structure": "a calculated one from the Alexandria database"}, "ground_state": {"method": "r²SCAN", "program": "our DFT code", "energy_above_hull_meV_per_atom": 55, "magnetic_order": "none"}, "notes_on_the_results": {"notes": ["Part of Sn 5p lies far down, among the s bands, which pull its lower mark down to −11.6 eV, and can pull its centre too, which comes out at −4.70 eV, so neither is given as a value.", "Within 1.5 eV of the Fermi level the density of states, per eV and atom and averaged over about 0.1 eV, is highest (0.58) at −1.25 eV. Within 1.5 eV of the Fermi level it is lowest (0.17) at +1.45 eV."]}, "run_times": {"this_property": ["Our DFT code, r²SCAN single point with density of states (6 atoms, 9×9×9 k-mesh, 17×17×17 k-mesh for the density of states): 9 s on 16 vCPUs (AMD EPYC)."]}}